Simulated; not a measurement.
{"formula": "Ga8BiAs7", "space_group": "F-43m", "property": "refractive index and optical absorption", "method": {"name": "r²SCAN by independent particles, moved to HSE06's gap, without excitons, local fields, phonons or spin–orbit coupling", "program": "dft", "known_error": "In our test on PbTe, whose gap spin–orbit coupling nearly closes, this method falsely made it a solar cell of 28% efficiency."}, "notes": ["The onsets share the error of HSE06's gap. In our tests on 56 compounds of Tl, Pb or Bi, HSE06 without spin–orbit coupling missed the measured gap by 0.5 eV on average, and was usually too wide.", "The remaining notes are on the crystal's structure and ground state.", "Without spin–orbit coupling, the gap in r²SCAN of a compound of Pb, Bi or Po can be far wider than the real one, as it is in PbTe and Bi₂Te₃.", "With spin–orbit coupling a gap in r²SCAN is usually too narrow, so it needn't be nearer the real one than the gap without."], "caution": "Some of these results are doubtful; see the notes after them.", "structure": {"cell": {"a": 11.507}, "sites": [["Ga", "16e", 0.1312, 0.1312, 0.1312], ["Ga", "16e", 0.6246, 0.6246, 0.6246], ["Bi", "4a", 0, 0, 0], ["As", "4b", 0.5, 0.5, 0.5], ["As", "24g", 0.0001, 0.25, 0.25]], "relaxed_in": "r²SCAN", "starting_structure": "an ordered model of a disordered alloy, made by putting other elements into a structure from the Materials Project or the Crystallography Open Database and relaxing it with the learned potential PET-OMat"}, "values": {"refractive_index_at_long_wavelengths": 3.52, "electronic_permittivity": 12.4, "refractive_index_at_589_nm": 4.14, "abbe_number": null, "onset_of_direct_absorption_at_1_per_μm_eV": 0.64, "onset_above_band_gap_eV": 0.06, "onset_of_direct_absorption_at_10_per_μm_eV": 2.13, "direct_absorption_at_589_nm_per_μm": 9.5, "efficiency_of_an_ideal_solar_cell_0.5_μm_thick_by_direct_absorption_percent": 16.0}, "ground_state": {"method": "r²SCAN", "program": "dft", "energy_above_hull_meV_per_atom": 37, "magnetic_order": "none"}, "notes_on_the_results": {"notes": ["Spin–orbit coupling takes much of HSE06's gap, so this spectrum, which lacks it, may be far from the real one.", "Every transition is moved up by 0.35 eV, which makes the least direct gap 0.57 eV, as in HSE06. That is also its band gap.", "The transition across r²SCAN's least direct gap, at Γ, is allowed: its Kane energy 2|p|²/m is 9.34 eV, as a mean over polarisations. That is summed over the 3 transitions within about 0.03 eV of the lowest.", "Up to 8 eV, the mean ε₂, smoothed, has a peak of 25 at 4.9 eV.", "Light of 589 nm lies above the direct gap, so the index there is the real part of a complex one, which we haven't tested and which can change fast with the wavelength. The index rises by 0.4501 from 656 to 486 nm, for an Abbe number of 7.0, which doesn't count, since the crystal absorbs at or near those wavelengths.", "Sunlight (AM1.5G) offers 63.6 mA/cm² above the band gap of 0.57 eV, of which a film 500 nm thick on a mirror, with no reflection at its front, absorbs 57.0. With only the radiative loss of a perfect absorber with that gap, a film's efficiency would be 16.0%. That is as uncertain as the absorption near the edge.", "The shift exceeds the gap that it corrects, so the strength of the absorption near the edge is uncertain.", "Spin–orbit coupling, which is left out, narrows the band gap by 0.32 eV, and may move the onsets by as much. The absorption at 589 nm could then be much stronger. A solar cell's efficiency could be far from this one.", "Spin–orbit coupling may invert these bands, which would make this spectrum's edge false."]}, "run_times": {"this_property": ["HSE06 single point (16 atoms, 4×4×4 k-mesh): 36 s on 16 vCPUs (AMD EPYC).", "HSE06 single point with band energies (16 atoms, 4×4×4 k-mesh, bands at 2 k-points): 73 s on 16 vCPUs (AMD EPYC).", "r²SCAN single point with independent-particle optics, 2 runs (16 atoms, 5×5×5 k-mesh): 48 s (1 k-point for the optics, 21 empty bands) and 22 min (71 empty bands) on 4 vCPUs (Intel Xeon).", "Together these used 2.0 vCPU-hours."]}}